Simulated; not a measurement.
{"formula": "Sc2CuAu2ZnAl2", "space_group": "P-4m2", "property": "electric field gradients and quadrupole couplings", "method": {"name": "r²SCAN", "program": "dft", "known_error": "These runs use's own PAW data, which differ from the ground state's."}, "notes": ["The gradients are for atoms at rest. Vzz is the tensor's principal value of largest size. A coupling is the size of eQVzz/h, for the isotope's tabulated quadrupole moment Q (Stone, IAEA, INDC(NDS)-0833, 2021). A site's number counts its element's sites in the structure's order.", "Spin–orbit coupling is left out, which can move the gradients at and beside Au. In our tests it moved some heavy elements' by next to nothing, and Bi's in Bi₂Se₃ by over half."], "caution": "Some of these results are doubtful; see the notes after them.", "structure": {"cell": {"a": 4.531, "c": 6.414}, "sites": [["Sc", "2g", 0, 0.5, 0.2476], ["Cu", "1a", 0, 0, 0], ["Au", "1b", 0.5, 0.5, 0], ["Au", "1d", 0, 0, 0.5], ["Zn", "1c", 0.5, 0.5, 0.5], ["Al", "2g", 0, 0.5, 0.7579]], "relaxed_in": "r²SCAN", "starting_structure": "a calculated one from the Open Quantum Materials Database"}, "values": {"sites": {"Sc": {"Vzz_1e21_V_per_m2": -0.47, "asymmetry": 0.9, "isotope": "45Sc", "quadrupole_coupling_size_MHz": 2.48, "highest_NQR_line_MHz": 0.486}, "Cu": {"Vzz_1e21_V_per_m2": -0.2, "asymmetry": 0.0, "isotope": "63Cu", "quadrupole_coupling_size_MHz": 1.05, "highest_NQR_line_MHz": 0.527}, "Au1": {"Vzz_1e21_V_per_m2": 2.15, "asymmetry": 0.0, "Vzz_axis": "along c", "isotope": "197Au", "quadrupole_coupling_size_MHz": 28.5, "highest_NQR_line_MHz": 14.2}, "Au2": {"Vzz_1e21_V_per_m2": -2.09, "asymmetry": 0.0, "Vzz_axis": "along c", "isotope": "197Au", "quadrupole_coupling_size_MHz": 27.6, "highest_NQR_line_MHz": 13.8}, "Zn": {"Vzz_1e21_V_per_m2": 0.17, "asymmetry": 0.0, "isotope": "67Zn", "quadrupole_coupling_size_MHz": 0.49, "highest_NQR_line_MHz": 0.147}, "Al": {"Vzz_1e21_V_per_m2": -0.2, "asymmetry": 0.47, "isotope": "27Al", "quadrupole_coupling_size_MHz": 0.706, "highest_NQR_line_MHz": 0.204}}}, "ground_state": {"method": "r²SCAN", "program": "dft", "energy_above_hull_meV_per_atom": 57, "magnetic_order": "none"}, "notes_on_the_results": {"notes": ["At Au2, a coarser mesh of k-points changes the gradient by 11%.", "By Löwdin's projections in the DFT code, Au1's d orbitals hold 9.56 electrons, and dxy + dx²−y² − (dxz + dyz)/2 − dz² is 0.00, with z along the axis of Vzz; Au2's d orbitals hold 9.57 electrons, and dxy + dx²−y² − (dxz + dyz)/2 − dz² is 0.00, with z along the axis of Vzz. These counts move charge from anions to cations, so they compare only between sites with like neighbours, and to about 0.03 electron. A positive imbalance makes Vzz more positive, but uneven p orbitals, which aren't counted, often outweigh it.", "The gradient at Au1 and Au2 is less sure than the known error says. Those of linear gold(I) were 11 to 38% too small, and those of square-planar gold(III) up to 1.9 mm/s off, most of all where the measured one is near zero.", "At Sc, Cu, Zn and Al, a coarser mesh of k-points may change the gradient by up to a quarter, or by 0.04 × 10²¹ V/m² where it is small.", "Where the asymmetry is near 1, Vzz's sign and axis say little."]}, "run_times": {"this_property": ["r²SCAN single point with electric field gradients (8 atoms, 2,916 k-points): 84 s on 4 vCPUs (Intel Xeon).", "r²SCAN single point with electric field gradients on a coarser k-mesh as a check (8 atoms, 1,372 k-points): 32 s on 4 vCPUs (Intel Xeon).", "r²SCAN single point (8 atoms, 640 k-points): 38 s on 4 vCPUs (AMD EPYC).", "Together these used 10 vCPU-minutes."]}}